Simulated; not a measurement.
{"formula": "Hf2Ni2Al", "space_group": "Cmmm", "property": "orbital make-up of the electronic states", "method": {"name": "r²SCAN, with Löwdin's projections of the states", "program": "our DFT code", "known_error": "In our tests on 61 crystals, our DFT code and VASP agreed within 0.05 eV on a centre and 1 point on a share nine times in ten, but another choice of orbitals often changes a share by 10 to 60% of itself, and typically moves a centre by 0.1 eV, or by 0.3 for an early metal's d and 0.7 for a metal's p."}, "notes": ["Our DFT code projects the states on free atoms' orbitals, made orthogonal by Löwdin's method, and our own script averages over energy, so counts and shares are approximate.", "A shell's centre is the mean energy of the middle 80% of its filled states, over all its element's atoms, and its marks are the means around their 10% and 90% points. Its count includes its share of the bonds, so a formally empty shell has one too.", "Energies are from the Fermi level, and states are counted down to −12 eV, or −17 for Hf 5d and Al 3p. A shell may have gaps between its marks, so its centre is a mean and needn't be a level. Weight in a distant band can pull a mark far out, and the centre too.", "Densities of states are of both spins, and are converged to about 5%, except beside narrow peaks and in dips. Those at the Fermi level are averaged over about 0.1 eV, so beside a steep edge they take in its tail.", "The rest of the states lies in shells that aren't named, such as most elements' outer s, or in no orbital, as between the atoms. Most metals' empty p shells aren't projected on, so their neighbours' counts and shares take in part of that weight.", "These states are calculated without spin–orbit coupling, which would split Hf 5d."], "caution": "The crystal's structure or ground state is in some doubt; see the notes after the results.", "structure": {"cell": {"a": 3.892, "b": 12.82, "c": 3.225}, "sites": [["Hf", "4i", 0, 0.1374, 0], ["Ni", "4j", 0, 0.3089, 0.5], ["Al", "2c", 0.5, 0, 0.5]], "relaxed_in": "r²SCAN", "starting_structure": "a calculated one from the Alexandria database"}, "values": {"filled_shells": {"Hf 5d": {"electrons_per_atom": 3.1, "centre_eV": -2.54, "lower_mark_eV": -5.0, "upper_mark_eV": -0.4}, "Ni 3d": {"electrons_per_atom": 8.8, "centre_eV": -2.48, "lower_mark_eV": -3.7, "upper_mark_eV": -1.2}, "Al 3p": {"electrons_per_atom": 2.5, "centre_eV": -2.8, "lower_mark_eV": -6.1, "upper_mark_eV": -0.6}}, "states_at_the_fermi_level_per_eV_per_atom": 0.62, "mean_states_per_eV_per_atom_in_ranges_from_the_fermi_level": {"−1.5 to 0 eV": 0.81, "−0.3 to 0 eV": 0.64, "0 to 0.3 eV": 0.6, "0 to 1.5 eV": 0.64}, "shares_at_the_fermi_level_percent": {"Hf 5d": 52, "Ni 3d": 21, "Al 3p": 13, "the rest": 14}, "states_at_the_fermi_level_per_eV_per_atom_of_its_element": {"Hf 5d": 0.81, "Ni 3d": 0.33, "Al 3p": 0.4}}, "ground_state": {"method": "r²SCAN", "program": "our DFT code", "energy_above_hull_meV_per_atom": 76, "magnetic_order": "none"}, "notes_on_the_results": {"notes": ["Within 1.5 eV of the Fermi level the density of states, per eV and atom and averaged over about 0.1 eV, is highest (1.37) at −1.30 eV. Within 1.5 eV of the Fermi level it is lowest (0.50) at +0.55 eV.", "The remaining notes are on the crystal's structure and ground state.", "Another structure of this formula, one built by analogy with a form of Hf₂Ni₂In, in space group P4/mbm, lies 59 meV per atom below the crystal."]}, "run_times": {"this_property": ["Our DFT code, r²SCAN single point with density of states (5 atoms, 1,100 k-points, 6,480-point k-mesh for the density of states): 16 s on 16 vCPUs (AMD EPYC)."]}}